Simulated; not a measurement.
{"formula": "C15H13FN2O", "space_group": "C2", "property": "Bader charges", "method": {"name": "r²SCAN+rVV10, with Bader's analysis of the density", "program": "our DFT code", "known_error": "In our tests on over 100 crystals, our DFT code's and VASP's mean charges of an element differed by 0.01 e in the median, and by about 0.3 e at most, in perchlorates, where our DFT code's match a calculation with all the electrons."}, "notes": ["Sites are numbered by element in the order of the structure's list, and are given only where an element's atoms differ by 0.05 e or more.", "A Bader charge is not an oxidation state: in a salt it's usually smaller, and in an alloy it also counts how the atoms share the space.", "Our own script averages the atoms' charges, and gives any maximum of the density on a bond between two like atoms of a non-metal or metalloid to those atoms.", "The remaining notes are on the crystal's structure and ground state.", "In a crystal of molecules, the gap in r²SCAN+rVV10 was typically 35 to 45% narrower than by G₀W₀ in our tests."], "structure": {"cell": {"a": 20.019, "b": 5.064, "c": 13.149, "beta": 115.23}, "sites": [["C", "4c", 0.0057, 0, 0.1328], ["C", "4c", 0.0257, 0.2555, 0.7416], ["C", "4c", 0.0215, 0.2141, 0.2068], ["C", "4c", 0.0552, 0.841, 0.8897], ["C", "4c", 0.0869, 0.1005, 0.7624], ["C", "4c", 0.0825, 0.3941, 0.2262], ["C", "4c", 0.1017, 0.8918, 0.8376], ["C", "4c", 0.1152, 0.8933, 0.4878], ["C", "4c", 0.1367, 0.721, 0.5788], ["C", "4c", 0.1595, 0.1088, 0.493], ["C", "4c", 0.1867, 0.5525, 0.2126], ["C", "4c", 0.2014, 0.7661, 0.675], ["C", "4c", 0.2086, 0.5827, 0.1151], ["C", "4c", 0.224, 0.1557, 0.5892], ["C", "4c", 0.2446, 0.9877, 0.6814], ["H", "4c", 0.0425, 0.966, 0.0931], ["H", "4c", 0.0666, 0.6751, 0.9469], ["H", "4c", 0.064, 0.8596, 0.4138], ["H", "4c", 0.0842, 0.5743, 0.2734], ["H", "4c", 0.1217, 0.1424, 0.72], ["H", "4c", 0.1026, 0.5516, 0.5748], ["H", "4c", 0.1492, 0.7667, 0.8547], ["H", "4c", 0.1439, 0.2445, 0.4229], ["H", "4c", 0.1669, 0.7474, 0.2243], ["H", "4c", 0.178, 0.2058, 0.0677], ["H", "4c", 0.2193, 0.3625, -0.0091], ["H", "4c", 0.218, 0.6297, 0.7453], ["H", "4c", 0.2424, 0.8266, 0.4069], ["O", "4c", 0.2362, 0.794, 0.1043], ["N", "4c", 0.1309, 0.3488, 0.1893], ["N", "4c", 0.1978, 0.3734, 0.0488], ["F", "4c", 0.0105, 0.4539, 0.6666]], "relaxed_in": "r²SCAN+rVV10", "starting_structure": "a measured one from the Crystallography Open Database"}, "values": {"mean_charges_e": {"C": 0.19, "H": 0.13, "O": -1.27, "N": -1.28, "F": -0.69}, "charges_of_unlike_sites_e": {"C1": -0.04, "C2": 0.46, "C3": 0.01, "C4": -0.03, "C5": 0.02, "C6": 0.73, "C7": -0.01, "C8": -0.05, "C9": -0.03, "C10": -0.05, "C11": 0.36, "C12": -0.05, "C13": 1.56, "C14": -0.04, "C15": -0.04, "H1": 0.08, "H2": 0.06, "H3": 0.06, "H4": 0.06, "H5": 0.1, "H6": 0.06, "H7": 0.08, "H8": 0.05, "H9": 0.05, "H10": 0.48, "H11": 0.51, "H12": 0.08, "H13": 0.06, "N1": -1.23, "N2": -1.34}, "mean_basin_volumes_Å3": {"C": 10.1, "H": 5.9, "O": 17.4, "N": 16.3, "F": 15.7}}, "ground_state": {"method": "r²SCAN+rVV10", "program": "our DFT code", "energy_above_hull_meV_per_atom": 225, "magnetic_order": "none"}, "notes_on_the_results": {"notes": ["The basins leave out 2% of the cell, where the density is under 0.001 electrons per bohr³.", "The remaining notes are on the crystal's structure and ground state.", "Its volume ends 8% smaller than in the measured structure from which it began. The calculation leaves out thermal and zero-point expansion."]}, "run_times": {"this_property": ["Our DFT code, r²SCAN+rVV10 single point with Bader charges (64 atoms, 81 k-points): 44 s on 16 vCPUs (AMD EPYC)."]}}